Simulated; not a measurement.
{"material": "amorphous SiO₂/largely crystalline HfO₂ with an oxide layer of 50% Ga and 50% Ta", "family": "dipole layers between amorphous silica and largely crystalline hafnia", "design": {"dopant": "Ta", "codopant": "Ga", "share": 50}, "added_cations_1e14_per_cm2": {"Ga": 3.63, "Ta": 3.63}, "method": "Learned potentials made this structure. NEP89 quenched the two films, and PET-MAD relaxed them, and then, with every mass set to 25 u, melted the middle of the stack at 5000 K, held it at 3200 K for 4.5 ps, cooled it to 1400 K in 9 ps and then to 100 K, and relaxed it. r²SCAN at 500 eV (PAW, Γ point, dipole correction) then relaxed it for up to 12 steps, towards 0.12 eV/Å. Atoms tagged 0 stayed where the potentials put them, and those tagged 2 moved as one body. The undoped stacks' and crystalline oxides' values were calculated beforehand in the DFT code, with the same PAW files. A threshold shift is the vacuum step of a blank, which is the same stack with a layer of HfO₂, less this stack's.", "check_against_measurements": "This method missed its check: for six elements, differences between mean shifts were 0.32 V off, where 0.25 was allowed and predicting no change gives 0.44. That supports a large change's direction, and not its size. The other quantities are unchecked. No measured shift was compared for Ga.", "limits": "There is no silicon channel, gate metal or fixed charge, and the layer was put at the interface by hand. The potentials have no explicit long-range electrostatics. PET-MAD's energies favour large dipoles more than r²SCAN's do, so it probably exaggerates differences between layers. The slab's free faces can set its gap. The melt's height is fixed by an assumed volume for each oxide, which the added thickness mostly repeats.", "note": "This is one small glass. Its step scatters from glass to glass by 0.6 to 1.2 V, depending on the layer, so only the mean of many is a prediction. A state's shares are as the DFT code divides it among the atoms, and another division would give other shares.", "zero_of_the_shifts": "The blank only adds HfO₂ to HfO₂, which should shift nothing, yet its vacuum step lies 0.26 ± 0.05 V from that of the stack with no layer, for an unknown cause. So the zero of these shifts is unsure by about that much, and those from the blank were mostly more negative than the measured ones.", "threshold_shift_of_all_cells_V": {"mean": 0.022, "standard_error": 0.058, "cells": 127, "mean_from_the_stack_with_no_layer": 0.29}, "r2SCAN": {"vacuum_step_hafnia_less_silica_eV": -2.831, "slab_gap_eV": 2.415, "highest_filled_state_shares": {"Si": 0.07, "O": 0.93, "Hf": 0.0, "Ta": 0.0, "Ga": 0.0}, "lowest_empty_state_shares": {"Si": 0.0, "O": 0.38, "Hf": 0.31, "Ta": 0.3, "Ga": 0.01}, "threshold_shift_V": 1.047, "largest_force_left_eV_per_angstrom": 0.082, "dopants": {"Ga": {"effective_coordination_number": 4.28, "oxygen_bond_angstrom": 1.867, "share_of_its_oxygens_on_Si": 0.36, "share_of_its_oxygens_on_Hf": 0.29}, "Ta": {"effective_coordination_number": 4.7, "oxygen_bond_angstrom": 1.91, "share_of_its_oxygens_on_Si": 0.22, "share_of_its_oxygens_on_Hf": 0.5}}, "Si_O_Si_bridges": 43, "oxygens_on_one_Si": 9, "O_O_bonds": 0}, "structure_from_the_learned_potentials": {"cell_angstrom": [10.5, 10.5, 29.0], "elements": "Si Si Si O O Si O Si O O O O O Si O Si O Si O O O Si O O Si O O O O O Si Si Si O Si Si O Si O O O O Si O Si O O O O O Si Si O O O Si Si O O O Si O O Si O O O O O O O O O O Hf O Hf Hf Hf O O Hf O O O O O O Hf Hf O Hf Hf O O Hf Hf O O Hf Hf Hf O O O Hf O Hf O Hf Hf O O O O O Hf O O Hf O O O O O O O O O O Hf O O O O O Hf O O Hf O O O Hf O Ta O Ga O O Ta Ta O O O Ga Ga Ga O O Ta O O O O O O O", "tags": "011111111000010101011101111100100011001111100111110000000001000010010111211122221121122112212122121221212111221211121122111121211211222121222221111111111111111111111111", "positions_angstrom": [[6.223, 4.49, 6.423], [6.295, 4.11, 9.551], [8.737, 3.963, 11.243], [3.964, 3.108, 11.817], [8.582, 7.274, 10.032], [1.476, 5.798, 10.242], [1.124, 4.975, 8.918], [9.67, 7.378, 11.275], [0.116, 6.083, 11.076], [4.187, 0.811, 5.772], [7.568, 8.087, 5.874], [6.368, 3.982, 7.951], [7.666, 4.291, 5.675], [6.278, 8.797, 12.35], [9.73, 7.758, 7.355], [4.317, 1.568, 11.756], [4.166, 2.169, 7.966], [7.002, 1.726, 11.242], [9.373, 4.705, 7.609], [8.166, 2.575, 11.903], [3.313, 0.809, 12.755], [3.199, 9.693, 12.587], [4.89, 8.663, 6.227], [9.055, 4.728, 12.612], [7.69, 10.015, 14.715], [4.959, 4.886, 10.096], [7.646, 0.545, 10.386], [7.186, 3.066, 15.053], [3.679, 10.112, 8.066], [10.27, 10.38, 7.083], [7.662, 0.727, 8.758], [9.988, 9.17, 8.096], [6.169, 7.696, 6.683], [6.127, 0.39, 8.248], [7.463, 8.28, 9.49], [4.026, 4.65, 11.41], [9.416, 6.224, 5.325], [9.2, 7.764, 5.82], [9.85, 3.561, 10.113], [2.496, 5.021, 11.192], [7.192, 5.616, 14.669], [0.107, 8.662, 10.992], [1.506, 8.651, 10.192], [8.571, 9.499, 8.773], [10.389, 3.931, 8.622], [4.706, 9.108, 12.484], [8.484, 1.802, 8.062], [7.565, 4.715, 10.361], [2.194, 7.212, 9.931], [9.076, 7.693, 12.681], [9.216, 4.729, 5.979], [3.746, 9.859, 6.446], [6.428, 7.874, 8.306], [5.076, 3.48, 5.817], [2.205, 9.547, 5.905], [0.645, 10.102, 5.749], [0.906, 2.618, 6.08], [0.977, 9.071, 8.717], [0.717, 1.18, 5.277], [6.21, 2.584, 10.088], [3.995, 2.358, 6.346], [5.842, 6.102, 6.384], [2.51, 2.918, 5.954], [4.596, 0.791, 8.729], [4.23, 0.886, 10.286], [0.59, 2.769, 7.7], [10.373, 3.712, 5.403], [2.491, 9.482, 11.142], [10.183, 8.895, 5.054], [6.583, 8.74, 10.749], [7.233, 9.848, 13.16], [4.578, 5.474, 12.697], [9.727, 4.609, 22.124], [5.978, 0.89, 18.268], [7.796, 4.776, 18.626], [3.088, 9.167, 17.028], [0.978, 0.474, 22.417], [6.227, 8.382, 23.514], [2.723, 3.136, 23.516], [6.227, 9.856, 22.124], [7.928, 3.304, 19.97], [9.878, 1.841, 19.769], [6.227, 1.884, 21.931], [4.42, 0.639, 20.26], [4.53, 6.068, 20.33], [4.475, 1.839, 23.889], [0.977, 1.844, 23.889], [4.148, 8.46, 19.68], [6.107, 2.276, 19.802], [9.727, 3.138, 23.516], [2.728, 9.859, 22.13], [9.782, 7.235, 19.853], [6.224, 3.134, 23.515], [8.464, 8.563, 19.381], [0.977, 7.092, 23.889], [9.73, 8.387, 23.518], [4.442, 10.001, 18.479], [2.727, 1.886, 21.93], [2.504, 3.287, 17.839], [4.477, 0.472, 22.416], [4.475, 5.72, 22.409], [7.793, 10.19, 18.401], [6.23, 7.132, 21.927], [1.076, 0.87, 16.208], [7.973, 1.839, 23.887], [1.113, 9.632, 17.823], [4.68, 4.902, 15.533], [2.745, 2.104, 19.871], [7.978, 7.089, 23.883], [0.976, 5.725, 22.413], [6.103, 7.291, 19.724], [0.973, 4.286, 23.942], [9.036, 0.465, 14.941], [0.968, 0.701, 20.296], [2.626, 5.83, 18.24], [4.475, 4.28, 23.937], [0.81, 4.598, 18.562], [0.971, 5.908, 20.28], [9.733, 1.888, 21.932], [2.728, 8.384, 23.516], [2.713, 0.775, 18.266], [2.43, 3.342, 15.26], [9.897, 0.244, 18.172], [7.989, 0.71, 20.124], [7.975, 4.282, 23.938], [7.919, 6.092, 20.304], [9.729, 9.859, 22.129], [8.075, 1.454, 17.173], [9.599, 5.769, 18.426], [6.226, 4.606, 22.124], [2.782, 7.001, 19.839], [9.811, 3.141, 15.193], [4.478, 7.087, 23.882], [2.726, 7.136, 21.929], [9.738, 7.138, 21.93], [6.387, 6.071, 18.262], [7.976, 5.721, 22.411], [1.082, 8.334, 19.38], [2.724, 4.608, 22.127], [7.977, 0.47, 22.416], [4.479, 9.529, 23.941], [7.976, 9.531, 23.942], [0.979, 9.534, 23.946], [2.878, 5.062, 16.342], [4.445, 1.675, 16.169], [5.416, 6.102, 14.266], [0.344, 8.304, 16.686], [8.668, 4.369, 14.359], [6.522, 7.364, 13.056], [6.535, 0.267, 15.581], [2.647, 1.991, 16.445], [6.372, 2.092, 16.329], [6.446, 3.366, 17.836], [0.825, 5.013, 16.607], [9.542, 6.057, 14.92], [8.257, 7.193, 14.179], [3.147, 8.334, 15.351], [0.4, 6.674, 15.872], [5.839, 1.357, 12.291], [2.462, 9.142, 13.898], [9.751, 1.667, 16.224], [6.19, 8.903, 18.353], [4.405, 3.2, 19.898], [4.81, 7.634, 15.114], [10.016, 2.958, 17.995], [8.006, 8.575, 15.357], [0.995, 3.203, 20.045], [2.242, 6.705, 15.367]]}, "structure_after_r2SCAN": {"cell_angstrom": [10.5, 10.5, 29.0], "elements": "Si Si Si O O Si O Si O O O O O Si O Si O Si O O O Si O O Si O O O O O Si Si Si O Si Si O Si O O O O Si O Si O O O O O Si Si O O O Si Si O O O Si O O Si O O O O O O O O O O Hf O Hf Hf Hf O O Hf O O O O O O Hf Hf O Hf Hf O O Hf Hf O O Hf Hf Hf O O O Hf O Hf O Hf Hf O O O O O Hf O O Hf O O O O O O O O O O Hf O O O O O Hf O O Hf O O O Hf O Ta O Ga O O Ta Ta O O O Ga Ga Ga O O Ta O O O O O O O", "tags": "011111111000010101011101111100100011001111100111110000000001000010010111211122221121122112212122121221212111221211121122111121211211222121222221111111111111111111111111", "positions_angstrom": [[6.223, 4.49, 6.423], [6.293, 4.069, 9.544], [8.748, 3.918, 11.214], [4.023, 3.06, 11.898], [8.546, 7.273, 10.091], [1.446, 5.765, 10.196], [1.076, 5.037, 8.832], [9.67, 7.336, 11.298], [0.104, 6.044, 11.05], [4.187, 0.811, 5.772], [7.568, 8.087, 5.874], [6.368, 3.982, 7.951], [7.666, 4.291, 5.675], [6.193, 8.627, 12.276], [9.73, 7.758, 7.355], [4.334, 1.506, 11.778], [4.166, 2.169, 7.966], [7.003, 1.678, 11.237], [9.373, 4.705, 7.609], [8.158, 2.542, 11.902], [3.353, 0.716, 12.786], [3.166, 9.614, 12.563], [4.89, 8.663, 6.227], [9.101, 4.652, 12.593], [7.644, 9.619, 14.655], [4.937, 4.814, 10.075], [7.659, 0.505, 10.387], [7.144, 2.7, 14.939], [3.679, 10.112, 8.066], [10.27, 10.38, 7.083], [7.665, 0.715, 8.754], [9.988, 9.17, 8.096], [6.169, 7.696, 6.683], [6.127, 0.39, 8.248], [7.461, 8.277, 9.48], [3.943, 4.553, 11.328], [9.416, 6.224, 5.325], [9.2, 7.764, 5.82], [9.874, 3.529, 10.107], [2.405, 4.796, 11.025], [7.045, 5.245, 14.361], [0.088, 8.627, 11.003], [1.484, 8.63, 10.19], [8.571, 9.499, 8.773], [10.389, 3.931, 8.622], [4.632, 8.942, 12.458], [8.484, 1.809, 8.092], [7.564, 4.674, 10.359], [2.189, 7.185, 9.996], [9.168, 7.552, 12.767], [9.216, 4.729, 5.979], [3.746, 9.859, 6.446], [6.428, 7.874, 8.306], [5.076, 3.48, 5.817], [2.205, 9.547, 5.905], [0.645, 10.102, 5.749], [0.906, 2.618, 6.08], [0.977, 9.071, 8.717], [0.717, 1.18, 5.277], [6.213, 2.548, 10.098], [3.995, 2.358, 6.346], [5.842, 6.102, 6.384], [2.51, 2.918, 5.954], [4.596, 0.791, 8.729], [4.225, 0.873, 10.291], [0.59, 2.769, 7.7], [10.373, 3.712, 5.403], [2.455, 9.495, 11.118], [10.183, 8.895, 5.054], [6.512, 8.719, 10.695], [7.157, 9.628, 13.119], [4.322, 5.531, 12.567], [9.62, 4.089, 21.859], [5.869, 0.457, 18.032], [7.758, 4.327, 18.37], [2.971, 8.718, 16.899], [0.871, -0.046, 22.152], [6.12, 7.863, 23.248], [2.616, 2.616, 23.251], [6.12, 9.336, 21.859], [7.882, 2.84, 19.726], [9.755, 1.388, 19.497], [6.119, 1.364, 21.666], [4.32, 0.136, 20.027], [4.414, 5.55, 20.066], [4.368, 1.319, 23.624], [0.87, 1.324, 23.624], [4.06, 7.963, 19.442], [6.052, 1.797, 19.568], [9.619, 2.618, 23.251], [2.621, 9.339, 21.865], [9.718, 6.795, 19.585], [6.116, 2.615, 23.25], [8.576, 8.185, 18.978], [0.87, 6.572, 23.624], [9.623, 7.867, 23.253], [4.374, 9.528, 18.265], [2.62, 1.367, 21.665], [2.447, 2.869, 17.565], [4.369, -0.048, 22.15], [4.367, 5.201, 22.144], [7.708, 9.743, 18.039], [6.123, 6.613, 21.662], [0.995, 0.518, 16.022], [7.865, 1.32, 23.622], [1.038, 9.269, 17.736], [4.582, 4.618, 15.28], [2.672, 1.649, 19.615], [7.87, 6.57, 23.618], [0.869, 5.206, 22.148], [5.962, 6.76, 19.469], [0.866, 3.766, 23.677], [8.985, 0.056, 14.831], [0.862, 0.184, 20.002], [2.551, 5.416, 17.953], [4.368, 3.761, 23.672], [0.759, 4.151, 18.299], [0.894, 5.412, 20.024], [9.626, 1.369, 21.667], [2.62, 7.865, 23.251], [2.68, 0.365, 18.014], [2.366, 2.947, 14.986], [9.818, -0.1, 17.913], [7.871, 0.224, 19.844], [7.868, 3.762, 23.673], [7.817, 5.632, 20.036], [9.622, 9.339, 21.864], [8.016, 1.152, 17.043], [9.544, 5.338, 18.18], [6.119, 4.086, 21.859], [2.675, 6.541, 19.573], [9.748, 2.762, 14.956], [4.371, 6.568, 23.617], [2.618, 6.616, 21.664], [9.63, 6.618, 21.665], [6.345, 5.617, 17.974], [7.868, 5.201, 22.146], [1.025, 7.875, 19.219], [2.616, 4.089, 21.862], [7.869, -0.049, 22.151], [4.372, 9.009, 23.676], [7.868, 9.011, 23.676], [0.872, 9.015, 23.681], [2.765, 4.686, 16.03], [4.399, 1.271, 15.872], [5.306, 5.911, 14.101], [0.286, 7.937, 16.58], [8.579, 4.034, 14.242], [6.48, 7.162, 12.91], [6.537, -0.207, 15.644], [2.595, 1.592, 16.161], [6.287, 1.708, 16.178], [6.294, 2.948, 17.679], [0.74, 4.604, 16.354], [9.298, 5.691, 15.019], [8.167, 6.82, 14.045], [3.01, 8.003, 15.178], [0.29, 6.326, 15.736], [5.861, 1.265, 12.294], [2.394, 9.037, 13.849], [9.686, 1.321, 16.038], [6.139, 8.454, 18.244], [4.333, 2.705, 19.71], [4.73, 7.408, 15.031], [9.906, 2.608, 17.764], [7.908, 8.172, 15.286], [0.914, 2.714, 19.775], [2.106, 6.374, 15.114]]}, "run_times": ["melt and quench of 2 cells with the learned potential PET-MAD, 64 runs (168 atoms): 1,980 to 5,431 s each on 4 vCPUs (AMD EPYC, Intel Xeon).", "r²SCAN relaxation, 128 runs (168 atoms): 87 to 1,129 s each on 16 vCPUs (AMD EPYC, Intel Xeon).", "HSE06 single point, 4 runs (168 atoms): 411 to 964 s each on 16 vCPUs (AMD EPYC, Intel Xeon)."]}